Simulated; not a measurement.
{"material": "amorphous Ta₀.₇Ti₀.₃O₂.₃₅ on monolayer MoS₂", "family": "amorphous insulators on monolayer channels", "design": {"channel": "MoS2", "host": "Ta", "guest": "Ti", "share": 0.3, "nitrogen": 0}, "what": "one cell of amorphous Ta₀.₇Ti₀.₃O₂.₃₅", "formula": "Ta20Ti9O68", "method": "Quenched from the melt with the learned potential PET-MAD, which also gave the vibrations, and relaxed with its cell in r²SCAN (our DFT code). The gap with vibrations is from one snapshot, so its difference from the gap at rest is noisy. A gap is at Γ. It passes over one filled level for every 20 anions, and up to as many empty ones that are spread over fewer than ten atoms. The optical permittivity is from r²SCAN in VASP.", "check_against_measurements": {"summary": "This method failed its check, against 20 barriers for holes by photoemission on MoS₂ and WS₂ of one or more layers. A change of insulator was 1.31 eV off (root mean square), where 0.5 was allowed and predicting no change gives 1.28. The values were 1.0 eV off, and the worst, one each of TiO₂ and ZnO, 2.5 eV. Three changes of channel on silica were 0.95 eV off, against 0.57. Six conduction edges by internal photoemission were from 0.4 eV too low to 1.4 eV too high. These figures are from before hydrogen was tethered to the anions in the melt. The channel's gap, which the barrier for electrons subtracts, is unchecked, as are the density, the permittivity and the bonds.", "properties": {}}, "caveats": ["By our own rule, a cell is partly crystallised if its cations' strongest Bragg peak is over half a perfect crystal's. Glassy ones have 0.15 to 0.4 of it, and some lie between.", "The hybrid's gaps of these glasses can miss those of real films by about 2 eV either way. Silica's is 9.9 eV against a measured 8.9 (Afanas'ev and Stesmans, 2000)."], "quench_ps": 13.8, "partly_crystallised": false, "density_g_cm3": 5.87, "optical_permittivity_zz": 4.207, "gap_ev": {"r2scan": 3.751, "hse06": 4.877, "dielectric_dependent_pbe0": 5.526, "dielectric_dependent_pbe0_with_vibrations": 5.017}, "cations": {"Ta": {"anions_around": 5.7, "median_bond_angstrom": 1.952}, "Ti": {"anions_around": 5.111, "median_bond_angstrom": 1.876}}, "largest_force_left_ev_angstrom": 0.053, "structure_from_learned_potential": {"lattice_angstrom": [[11.342, 0.0, 0.0], [0.0, 11.342, 0.0], [0.0, 0.0, 11.342]], "sites_fractional": [["O", 0.6551, 0.3779, 0.5613], ["Ta", 0.124, 0.9594, 0.8283], ["O", 0.485, 0.4916, 0.713], ["O", 0.852, 0.205, 0.9666], ["Ta", 0.3582, 0.3869, 0.7683], ["O", 0.4778, 0.9966, 0.0078], ["O", 0.4263, 0.3912, 0.487], ["O", 0.4123, 0.9864, 0.2578], ["O", 0.1694, 0.3337, 0.0546], ["O", 0.3249, 0.3174, 0.259], ["O", 0.2052, 0.6588, 0.6064], ["O", 0.9506, 0.9729, 0.7817], ["O", 0.0191, 0.9365, 0.9847], ["O", 0.1949, 0.9112, 0.1688], ["Ta", 0.7203, 0.3829, 0.3726], ["Ta", 0.5225, 0.25, 0.5478], ["O", 0.7319, 0.6659, 0.233], ["O", 0.9271, 0.704, 0.3636], ["Ta", 0.222, 0.8292, 0.6205], ["O", 0.0621, 0.5124, 0.4692], ["O", 0.5565, 0.6019, 0.0747], ["O", 0.7115, 0.9046, 0.6598], ["Ti", 0.3459, 0.0209, 0.4024], ["Ta", 0.7522, 0.1057, 0.2046], ["Ta", 0.837, 0.3916, 0.6459], ["O", 0.0889, 0.1211, 0.1351], ["O", 0.2436, 0.006, 0.9433], ["O", 0.0348, 0.5419, 0.2243], ["O", 0.3785, 0.8087, 0.6887], ["O", 0.607, 0.6947, 0.7308], ["O", 0.3067, 0.4792, 0.8989], ["O", 0.9793, 0.9399, 0.3176], ["Ti", 0.8444, 0.8508, 0.7413], ["Ta", 0.4479, 0.3975, 0.3237], ["O", 0.8624, 0.3759, 0.4706], ["O", 0.7829, 0.2657, 0.7322], ["Ti", 0.1846, 0.2125, 0.2396], ["O", 0.5404, 0.926, 0.5228], ["O", 0.0724, 0.3107, 0.3049], ["Ti", 0.2005, 0.4919, 0.0213], ["O", 0.4194, 0.1367, 0.4868], ["O", 0.304, 0.1411, 0.1086], ["O", 0.1954, 0.995, 0.6847], ["O", 0.6083, 0.4353, 0.2366], ["O", 0.3811, 0.8009, 0.0832], ["Ti", 0.6952, 0.5172, 0.1162], ["O", 0.5396, 0.963, 0.7856], ["O", 0.6144, 0.2065, 0.8749], ["O", 0.7663, 0.547, 0.6536], ["O", 0.8542, 0.7334, 0.8542], ["Ti", 0.9907, 0.4399, 0.3401], ["Ta", 0.0341, 0.9411, 0.1615], ["Ti", 0.7534, 0.3016, 0.8951], ["O", 0.2884, 0.5807, 0.116], ["O", 0.2179, 0.1058, 0.3499], ["O", 0.8732, 0.0273, 0.1192], ["O", 0.6462, 0.1128, 0.0875], ["Ta", 0.5383, 0.8372, 0.6674], ["Ti", 0.9132, 0.6498, 0.2084], ["O", 0.0693, 0.5659, 0.9685], ["Ta", 0.6029, 0.0493, 0.9142], ["O", 0.2374, 0.4174, 0.6656], ["Ta", 0.9224, 0.5869, 0.8914], ["Ta", 0.641, 0.7072, 0.3665], ["O", 0.5467, 0.6984, 0.5264], ["Ta", 0.3474, 0.9684, 0.1072], ["Ta", 0.1976, 0.1828, 0.9777], ["O", 0.8468, 0.4463, 0.8403], ["Ta", 0.4305, 0.6631, 0.1582], ["Ta", 0.604, 0.5646, 0.6174], ["Ta", 0.9371, 0.8425, 0.4559], ["O", 0.5141, 0.7595, 0.2771], ["O", 0.5765, 0.2797, 0.3727], ["O", 0.6591, 0.5464, 0.4329], ["O", 0.1442, 0.8042, 0.785], ["Ta", 0.1094, 0.523, 0.6255], ["O", 0.6545, 0.1424, 0.5572], ["O", 0.8992, 0.7798, 0.6169], ["Ti", 0.9067, 0.0512, 0.9396], ["O", 0.064, 0.1352, 0.8863], ["O", 0.9983, 0.3847, 0.6561], ["O", 0.7581, 0.9833, 0.9035], ["O", 0.6865, 0.0231, 0.3301], ["Ta", 0.6992, 0.9933, 0.501], ["O", 0.6915, 0.4022, 0.0104], ["O", 0.2951, 0.2523, 0.863], ["O", 0.8423, 0.5819, 0.0505], ["O", 0.9758, 0.78, 0.1452], ["O", 0.3024, 0.8949, 0.4838], ["O", 0.785, 0.2488, 0.2765], ["O", 0.088, 0.843, 0.515], ["O", 0.4564, 0.2649, 0.6978], ["O", 0.7401, 0.8222, 0.4291], ["O", 0.015, 0.5897, 0.7442], ["O", 0.4188, 0.5567, 0.2974], ["O", 0.8298, 0.4704, 0.2703], ["O", 0.8641, 0.9932, 0.5092]]}, "structure_after_r2scan": {"lattice_angstrom": [[11.533, -0.251, 0.129], [-0.251, 11.157, -0.223], [0.129, -0.223, 11.307]], "sites_fractional": [["O", 0.6371, 0.3676, 0.634], ["Ta", 0.1192, 0.9643, 0.8257], ["O", 0.4707, 0.4946, 0.7373], ["O", 0.8382, 0.1976, 0.9791], ["Ta", 0.3407, 0.3946, 0.7769], ["O", 0.4505, 0.0334, 0.9849], ["O", 0.4604, 0.4189, 0.5079], ["O", 0.4064, 0.0012, 0.2459], ["O", 0.1644, 0.3497, 0.0672], ["O", 0.3474, 0.3269, 0.2876], ["O", 0.2046, 0.6644, 0.6019], ["O", 0.9508, 0.9716, 0.7789], ["O", 0.0136, 0.9375, 0.9818], ["O", 0.1907, 0.9081, 0.1545], ["Ta", 0.7424, 0.3793, 0.3483], ["Ta", 0.5245, 0.2492, 0.5618], ["O", 0.7311, 0.6417, 0.234], ["O", 0.9308, 0.7038, 0.3548], ["Ta", 0.2247, 0.8366, 0.6148], ["O", 0.0749, 0.5321, 0.4589], ["O", 0.5537, 0.6104, 0.0608], ["O", 0.7077, 0.8968, 0.6586], ["Ti", 0.3423, 0.0247, 0.3952], ["Ta", 0.7474, 0.0898, 0.1985], ["Ta", 0.8247, 0.3853, 0.6491], ["O", 0.0874, 0.1238, 0.1471], ["O", 0.2314, 0.0165, 0.946], ["O", 0.062, 0.5605, 0.1951], ["O", 0.3759, 0.8099, 0.6782], ["O", 0.6006, 0.6837, 0.7327], ["O", 0.2835, 0.4904, 0.91], ["O", 0.9868, 0.9404, 0.3187], ["Ti", 0.8372, 0.8478, 0.7426], ["Ta", 0.4782, 0.4098, 0.3397], ["O", 0.8123, 0.3306, 0.4825], ["O", 0.8027, 0.247, 0.7367], ["Ti", 0.2046, 0.2198, 0.2533], ["O", 0.5451, 0.9073, 0.5189], ["O", 0.0954, 0.3227, 0.3074], ["Ti", 0.1878, 0.5125, 0.0414], ["O", 0.4224, 0.1372, 0.4795], ["O", 0.2964, 0.1568, 0.1167], ["O", 0.1983, 0.0027, 0.6845], ["O", 0.6207, 0.4208, 0.2191], ["O", 0.3978, 0.8155, 0.0789], ["Ti", 0.6801, 0.5196, 0.095], ["O", 0.5405, 0.9333, 0.7962], ["O", 0.6191, 0.1909, 0.8663], ["O", 0.7615, 0.5448, 0.6455], ["O", 0.8529, 0.7319, 0.8545], ["Ti", 0.0328, 0.4657, 0.3184], ["Ta", 0.0352, 0.9505, 0.1608], ["Ti", 0.7568, 0.2906, 0.8909], ["O", 0.2988, 0.5913, 0.1363], ["O", 0.2153, 0.1099, 0.3599], ["O", 0.8714, 0.0173, 0.1205], ["O", 0.6375, 0.0605, 0.0883], ["Ta", 0.5375, 0.8198, 0.6635], ["Ti", 0.9128, 0.6484, 0.1992], ["O", 0.0653, 0.578, 0.9677], ["Ta", 0.6007, 0.038, 0.9152], ["O", 0.226, 0.4223, 0.6692], ["Ta", 0.9245, 0.59, 0.8888], ["Ta", 0.6332, 0.6926, 0.3657], ["O", 0.5472, 0.6749, 0.5246], ["Ta", 0.34, 0.9773, 0.0962], ["Ta", 0.1863, 0.1934, 0.9895], ["O", 0.8491, 0.4439, 0.834], ["Ta", 0.4415, 0.6795, 0.1573], ["Ta", 0.5955, 0.5429, 0.6239], ["Ta", 0.9386, 0.8429, 0.4574], ["O", 0.5346, 0.7786, 0.2714], ["O", 0.5902, 0.2865, 0.3893], ["O", 0.6626, 0.52, 0.4281], ["O", 0.1439, 0.8087, 0.7831], ["Ta", 0.1078, 0.5251, 0.6216], ["O", 0.6421, 0.1327, 0.5723], ["O", 0.8932, 0.777, 0.6148], ["Ti", 0.9017, 0.0458, 0.9389], ["O", 0.0548, 0.1437, 0.8973], ["O", 0.9844, 0.3944, 0.6248], ["O", 0.759, 0.9714, 0.8954], ["O", 0.696, 0.0245, 0.3383], ["Ta", 0.6979, 0.9871, 0.5069], ["O", 0.6764, 0.4033, 0.9842], ["O", 0.2849, 0.2601, 0.8754], ["O", 0.8378, 0.5714, 0.0482], ["O", 0.9615, 0.783, 0.1385], ["O", 0.3038, 0.8924, 0.4734], ["O", 0.7819, 0.2497, 0.2356], ["O", 0.0856, 0.8469, 0.5177], ["O", 0.4245, 0.2638, 0.6931], ["O", 0.7389, 0.8088, 0.4258], ["O", 0.0166, 0.5938, 0.7425], ["O", 0.4668, 0.5725, 0.3005], ["O", 0.8738, 0.4705, 0.2891], ["O", 0.862, 0.9905, 0.5115]]}, "run_times": ["r²SCAN and HSE06 on the channel in our DFT code, 2 runs (3 to 12 atoms): 8 to 30 s each on 16 vCPUs (AMD EPYC, Intel Xeon).", "melt, quench and vibrations of the glass with PET-MAD, 6 runs (97 atoms): 1,392 to 2,177 s each on 4 vCPUs (AMD EPYC).", "r²SCAN relaxation of the glass in our DFT code, 6 runs (97 atoms): 193 to 1,051 s each on 16 vCPUs (AMD EPYC, Intel Xeon).", "levels of the glass in our DFT code, once with HSE06 and twice with dielectric-dependent PBE0, 6 runs (97 atoms): 262 to 552 s each on 16 vCPUs (AMD EPYC, Intel Xeon).", "melt and quench of the film with PET-MAD, 16 runs (126 atoms): 960 to 2,723 s each on 4 vCPUs (AMD EPYC, Intel Xeon).", "relaxation of the sheet on the film with PET-MAD and D3, 16 runs (162 atoms): 347 to 624 s each on 4 vCPUs (AMD EPYC).", "r²SCAN+rVV10 relaxation of the stack in our DFT code, 16 runs (162 atoms): 69 to 230 s each on 16 vCPUs (AMD EPYC, Intel Xeon)."]}